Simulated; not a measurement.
{"formula": "Cs6Br5Cl", "space_group": "C2/m", "property": "orbital make-up of the electronic states", "method": {"name": "r²SCAN+rVV10, with Löwdin's projections of the states", "program": "our DFT code", "known_error": "In our tests on 61 crystals, our DFT code and VASP agreed within 0.05 eV on a centre and 1 point on a share nine times in ten, but another choice of orbitals often changes a share by 10 to 60% of itself, and typically moves a centre by 0.1 eV, or by 0.3 for an early metal's d and 0.7 for a metal's p."}, "notes": ["Our DFT code projects the states on free atoms' orbitals, made orthogonal by Löwdin's method, and our own script averages over energy, so counts and shares are approximate.", "A shell's centre is the mean energy of the middle 80% of its filled states, over all its element's atoms, and its marks are the means around their 10% and 90% points. Its count includes its share of the bonds, so a formally empty shell has one too.", "Energies are from the valence-band top, and states are counted down to −17 eV. A shell may have gaps between its marks, so its centre is a mean and needn't be a level. Weight in a distant band can pull a mark far out, and the centre too.", "The shares of the highest filled and the lowest empty state are means over any states that are degenerate with them. Those within 0.3 eV can differ, since a flatter band nearby can outweigh that state.", "The empty d shell of Cs isn't projected on, so the other atoms' shares take in part of that weight.", "These states are calculated without spin–orbit coupling, which would split Br 4p and Cs 5p.", "The remaining notes are on the crystal's structure and ground state.", "The gap of a halide in r²SCAN+rVV10 is typically 25 to 35% too narrow, by our tests."], "caution": "Some of these results are doubtful; see the notes after them.", "values": {"filled_shells": {"Cs 5p": {"electrons_per_atom": 6.0, "centre_eV": -6.21, "lower_mark_eV": -6.4, "upper_mark_eV": -6.1}, "Br 4p": {"electrons_per_atom": 5.8, "centre_eV": -0.25, "lower_mark_eV": -0.6, "upper_mark_eV": -0.1}, "Cl 3p": {"electrons_per_atom": 5.8, "centre_eV": -0.62, "lower_mark_eV": -0.7, "upper_mark_eV": -0.3}}, "shares_within_0.3_eV_of_the_valence_band_top_percent": {"Br 4p": 94, "Cl 3p": 2, "the rest": 4}, "shares_within_0.3_eV_of_the_conduction_band_bottom_percent": {"Br 4p": 1, "the rest": 99}, "shares_of_the_highest_filled_state_percent": {"Br 4p": 97, "the rest": 3}, "shares_of_the_lowest_empty_state_percent": {"the rest": 100}}, "structure": {"cell": {"a": 8.786, "b": 15.216, "c": 8.783, "beta": 109.5}, "sites": [["Cs", "4i", 0.2572, 0, 0.747], ["Cs", "8j", 0.2443, 0.3372, 0.7451], ["Br", "2a", 0, 0, 0], ["Br", "4g", 0, 0.3302, 0], ["Br", "4h", 0, 0.1659, 0.5], ["Cl", "2d", 0, 0.5, 0.5]], "relaxed_in": "r²SCAN+rVV10", "starting_structure": "a calculated one from the Alexandria database"}, "ground_state": {"method": "r²SCAN+rVV10", "program": "our DFT code", "energy_above_hull_meV_per_atom": 43, "magnetic_order": "none"}, "notes_on_the_results": {"notes": ["The highest energy at which Cs 5p holds most of the states is −6.07 eV, and the next band begins 5.25 eV above that.", "The rest of the states lies in shells that aren't named, such as most elements' outer s, or in no orbital, as between the atoms. At the conduction-band bottom it is so large that the named shells are a poor description. Most metals' empty p shells aren't projected on, so their neighbours' counts and shares take in part of that weight."]}, "run_times": {"this_property": ["Our DFT code, r²SCAN+rVV10 single point with density of states (12 atoms, 48 k-points, 448-point k-mesh for the density of states): 26 s on 16 vCPUs (AMD EPYC)."]}}